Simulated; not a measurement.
{"formula": "TiRuPtGa", "space_group": "I-4m2", "property": "optical response and colour of a metal", "method": {"name": "r²SCAN", "program": "dft", "known_error": "In our tests on 21 metals, its reflectance near 633 nm missed the measured one by 4 percentage points in the median, but by 19 to 28 in copper, TiN and AuAl₂, and in an earlier test by 38 in VN."}, "notes": ["The spectrum is that of independent particles, without local fields or spin–orbit coupling. The free electrons' damping isn't calculated, but taken as 0.1 eV. The transitions between bands are smeared by 0.1 eV, and their lifetimes, which would smooth peaks and dips, are left out.", "A reflectance is a flat surface's at normal incidence, and the colour is that of its mirror reflection in daylight. They and ε are means over polarisations. The film is free-standing and has that mean ε, and the sunlight is AM1.5G. The sphere is far smaller than the wavelength, and a value for a range is a mean over photon energy. The dip is the lowest clear local minimum from 390 to 750 nm, and its place is only rough.", "The lowest plasmon is taken as the first energy at which ε₁ rises through zero with an ε₂ under 2, or under 5 if that zero is sharp. The strongest peak of energy loss can lie far higher. Over 8 eV ε₁ often grazes zero, so the plasmon can be many eV wide, and another zero could have counted. Its energy hasn't been tested against measurement."], "caution": "Some of these results are doubtful; see the notes after them.", "values": {"unscreened_plasma_energy_of_free_electrons_eV": 4.82, "least_unscreened_plasma_energy_over_polarisations_eV": 1.79, "polarisation_of_plasmon_and_onset": "along c", "lowest_plasmon_eV": 14.96, "interband_onset_eV": null, "reflectance_percent": {"450 nm": 56, "550 nm": 52, "633 nm": 52, "650 nm": 52}, "permittivity_at_633_nm": {"ε1": 17, "ε2": 25}, "dip_in_reflectance": {"wavelength_nm": 740, "reflectance_percent": 50}, "interband_ε2": {"0.5 eV": 2.3, "0.75 eV": 4.5, "1 eV": 9.9, "1.25 eV": 15, "1.5 eV": 16, "2 eV": 24, "3 eV": 29, "5 eV": 8.2}, "colour_CIELAB": {"L*": 77, "a*": 1, "b*": -4, "C*": 4}, "sunlight_absorbed_by_an_opaque_piece_percent": 43, "daylight_through_a_10_nm_film_percent": 15, "width_of_hyperbolic_range_eV": 1.04, "absorption_of_a_small_sphere_in_water_um2_per_um3": {"400 to 700 nm": 7.7, "700 to 1350 nm": 4.1}, "mean_interband_ε2_from_800_to_2500_nm": 9.8}, "structure": {"cell": {"a": 4.096, "c": 6.867}, "sites": [["Ti", "2a", 0, 0, 0], ["Ru", "2c", 0, 0.5, 0.25], ["Pt", "2d", 0, 0.5, 0.75], ["Ga", "2b", 0, 0, 0.5]], "relaxed_in": "r²SCAN", "starting_structure": "a calculated one from the Alexandria database"}, "ground_state": {"method": "r²SCAN", "program": "dft", "energy_above_hull_meV_per_atom": 0, "magnetic_order": "none"}, "notes_on_the_results": {"notes": ["The free electrons' plasma energy is 4.82 eV (1.8 across c and 8.0 along c). The plasmon is given for light polarised along c, where the crystal conducts best. That polarisation's ε₁ first rises through zero at 1.63 eV, but with an ε₂ of 9.8 that is too damped to count as a plasmon. The lowest zero that is sharp, or has little loss, is the plasmon at 14.96 eV.", "Up to 8 eV, the mean ε₂ of the transitions between bands has a local peak of 29 at 2.9 eV. For light polarised along c, the ε₂ of the transitions between bands is already over 1 at 0.3 eV, the lowest energy that is looked at, so no onset is given. A clear window, in which it stays under 1 just above the plasmon, is looked for only where the plasmon lies under 5 eV.", "At 633 nm, by axis, ε is 24 + 30i across c and 4.6 + 14i along c. Depending on the polarisation, it reflects 56% across c and 44% along c, a contrast of 12 points.", "Between 0.5 and 5 eV, a small sphere of it in water absorbs with its most prominent peak at 1.52 eV, where its cross-section for each volume is 7.8 μm² per μm³ and ε is −3.7 + 8.6i for the polarisation that absorbs most. By 5 eV that cross-section has risen further, to 65. The sphere's plasmon needs ε₁ near −3.5 and a small ε₂.", "From 0.38 eV to 1.42 eV the crystal is hyperbolic: ε₁ is negative for one polarisation and positive for another, and in both larger in size than ε₂. The loss matters least at 0.67 eV, where ε is 29 + 5.4i across c and −120 + 22i along c. Its lower end is set by the positive ε₁, and just beyond it ε is 8.3 + 9.1i across c. Its upper end is set by the negative ε₁, and just beyond it ε is −7.6 + 7.7i along c.", "Its free electrons move almost only along one direction. Such a metal often opens a gap by a Peierls distortion, which needs a larger cell or less symmetry than the relaxation allows.", "The remaining notes are on the crystal's structure and ground state.", "The crystal's relaxation began in space group F-43m with 4 atoms in the primitive cell, and didn't keep that symmetry."]}, "run_times": {"this_property": ["r²SCAN single point with independent-particle optics (4 atoms, 1,024 k-points, 64 bands, k·p interpolation between the k-points): 29 s on 4 vCPUs (AMD EPYC)."]}}